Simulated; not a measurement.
{"formula": "La3Mg4Pd4", "space_group": "Immm", "property": "Bader charges", "method": {"name": "r²SCAN, with Bader's analysis of the density", "program": "our DFT code", "known_error": "In our tests on over 100 crystals, our DFT code's and VASP's mean charges of an element differed by 0.01 e in the median, and by about 0.3 e at most, in perchlorates, where our DFT code's match a calculation with all the electrons."}, "notes": ["Sites are numbered by element in the order of the structure's list, and are given only where an element's atoms differ by 0.05 e or more.", "A Bader charge is not an oxidation state: in a salt it's usually smaller, and in an alloy it also counts how the atoms share the space.", "Our own script averages the atoms' charges, and gives any maximum of the density on a bond between two like atoms of a non-metal or metalloid to those atoms.", "Electrons between the atoms, as in an electride, count as an atom's unless the density has a maximum there."], "values": {"mean_charges_e": {"La": 1.37, "Mg": 1.37, "Pd": -2.4}, "charges_of_unlike_sites_e": {"La1": 1.48, "La2": 1.31, "Pd1": -1.95, "Pd2": -2.84}, "mean_basin_volumes_Å3": {"La": 24.0, "Mg": 8.1, "Pd": 36.8}}, "structure": {"cell": {"a": 4.103, "b": 8.178, "c": 15.002}, "sites": [["La", "2a", 0, 0, 0], ["La", "4j", 0.5, 0, 0.3827], ["Mg", "8l", 0, 0.3102, 0.3239], ["Pd", "4h", 0, 0.2033, 0.5], ["Pd", "4i", 0, 0, 0.23]], "relaxed_in": "r²SCAN", "starting_structure": "a calculated one from the Alexandria database"}, "ground_state": {"method": "r²SCAN", "program": "our DFT code", "energy_above_hull_meV_per_atom": 18, "magnetic_order": "none"}, "run_times": {"this_property": ["Our DFT code, r²SCAN single point with Bader charges (11 atoms, 384 k-points): 18 s on 16 vCPUs (AMD EPYC)."]}}